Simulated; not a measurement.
{"formula": "Ba2InAlO5", "space_group": "P6_3/mmc", "property": "relaxed structure and formation energy", "method": {"name": "r²SCAN", "program": "dft", "known_error": "On oxides and halides in our tests, it missed measured formation enthalpies by 0.07 eV per atom and volumes by 1% on average. Its competing phases and elements may have used any of our builds. Put on one zero, their energies agreed within 0.13 meV per atom in nine of ten, but about one magnetic run in fifty ended in another state."}, "notes": ["The hull is built from a list of measured and predicted phases of these elements, in the same method. Most of those were relaxed by a learned potential and then loosely by DFT, which in a few left the potential's cell as it was.", "A label such as Ba1 counts that element's sites, in the structure's order.", "The formation energy is relative to bcc Ba, tetragonal In, fcc Al and O₂ molecules.", "A real form can lie above another if it is made at high pressure or temperature. DFT can also misrank two forms, as r²SCAN puts rutile above anatase, and hcp Co above bcc.", "The gap of an oxide of Zn, Cd, In or tetravalent Sn in r²SCAN is often half the real one."], "caution": "Some of these results are doubtful; see the notes after them.", "values": {"formation_energy_eV_per_atom": -2.788, "energy_above_hull_meV_per_atom": 18, "cohesive_energy_eV_per_atom": 5.48, "band_gap_eV": 2.48, "gap_is_direct": true, "least_direct_gap_eV": 2.48, "density_g_per_cm3": 5.61, "volume_Å3_per_atom": 16.33, "magnetic_order": "none", "dimensions_of_bonding": 3, "is_polar": false, "nearest_neighbours_Å": {"Al–O": 1.72, "In–O": 2.14, "Ba–O": 2.69}, "neighbours": {"Ba1": "12 O (6 at 2.93 and 6 at 3.12 Å) [BaO₁₂ cuboctahedron]", "Ba2": "9 O (6 at 2.87 and 3 at 3.38 Å)", "Ba3": "9 O (3 at 2.69 and 6 at 2.98 Å)", "In": "6 O (3 at 2.14 and 3 at 2.18 Å) [InO₆ octahedron, angles 86 to 94°]", "Al": "4 O (1 at 1.72 and 3 at 1.76 Å) [AlO₄ tetrahedron]", "O1": "2 Al at 1.72 Å (180° apart) and 3 Ba at 3.38 Å", "O2": "2 In at 2.14 Å (180° apart) and 4 Ba (2 at 2.69 and 2 at 2.93 Å)", "O3": "1 Al at 1.76 Å, 1 In at 2.18 Å (Al–O–In 162°) and 4 Ba (1 at 2.87, 2 at 2.98 and 1 at 3.12 Å)"}, "shortest_distances_of_other_pairs_Å": {"Ba–Al": 3.22, "Ba–In": 3.41, "Al–Al": 3.44, "In–Al": 3.88, "Ba–Ba": 3.98}, "lowest_mixture_of_other_formulas": [{"formula": "Ba3In2O6", "space_group": "I4/mmm", "share_of_atoms": 0.458, "formation_energy_eV_per_atom": -2.413, "structure_is_from": "the Materials Project"}, {"formula": "Ba3Al4O9", "space_group": "P-1", "share_of_atoms": 0.444, "formation_energy_eV_per_atom": -3.273, "structure_is_by_analogy": true}, {"formula": "BaIn2O4", "space_group": "P2_1/m", "share_of_atoms": 0.097, "formation_energy_eV_per_atom": -2.17, "structure_is_from": "OQMD"}], "energy_above_that_mixture_meV_per_atom": -16}, "measured": ["Measured at an unlisted temperature: a = 5.781 Å and c = 19.625 Å (Müller-Buschbaum and Abed, Zeitschrift für anorganische und allgemeine Chemie, 1990; COD 2002468). The relaxed volume is 3.5% larger. In the measured cell, the relaxed fractional coordinates put every atom within 0.08 Å of its measured place.", "Measured: volume 15.78 Å³/atom (diffraction)."], "structure": {"cell": {"a": 5.86, "c": 19.765}, "sites": [["Ba", "2a", 0, 0, 0], ["Ba", "2c", "1/3", "2/3", 0.25], ["Ba", "4f", "1/3", "2/3", 0.6057], ["In", "4f", "1/3", "2/3", 0.0667], ["Al", "4e", 0, 0, 0.1631], ["O", "2b", 0, 0, 0.25], ["O", "6g", 0.5, 0, 0], ["O", "12k", 0.1633, 0.3266, 0.1338]], "relaxed_in": "r²SCAN", "before_relaxation": {"source": "a measured one from the Crystallography Open Database", "space_group": "P6_3/mmc", "cell": {"a": 5.781, "c": 19.625}, "sites": [["Ba", "2a", 0, 0, 0], ["Ba", "2c", "1/3", "2/3", 0.25], ["Ba", "4f", "1/3", "2/3", 0.6096], ["In", "4f", "1/3", "2/3", 0.0672], ["Al", "4e", 0, 0, 0.1597], ["O", "2b", 0, 0, 0.25], ["O", "6g", 0.5, 0, 0], ["O", "12k", 0.166, 0.332, 0.133]]}}, "notes_on_the_results": {"notes": ["A learned potential took the relaxation's first steps, and DFT finished it. Its relaxation looked for no distortion of lower symmetry, except any that an order of spins or orbitals brings. A separate calculation of its harmonic phonons, in the same method, gave an imaginary mode. That may mean that the crystal would distort at 0 K. These values are for the structure as given.", "Through its 12 O, Ba1 shares faces with 6 Ba, 6 In and 2 Al, and corners with 12 Ba. Through its 9 O, Ba2 shares faces with 2 In, edges with 6 Ba and 6 Al, and corners with 12 Ba. Through its 9 O, Ba3 shares faces with 3 Ba and 4 In, edges with 3 Ba and 3 Al, and corners with 9 Ba. Through its 6 O, In shares faces with 8 Ba, and corners with 3 In (In–O–In 180°) and 3 Al. Through its 4 O, Al shares a face with 1 Ba, edges with 6 Ba, and corners with 3 In and 1 Al (Al–O–Al 180°).", "The crystal lies 18 meV per atom above another structure of this formula, one built by analogy with a form of Ba₂InGaO₅, in space group Imma. That structure has a formation energy of −2.806 eV per atom and 15.3 Å³ per atom, and is listed with 18 atoms in its primitive cell. On its own mesh of k-points, that structure's gap is 2.4 eV in r²SCAN.", "The relaxed crystal is itself among the listed phases, one from the Materials Project, and the Materials Project or the COD lists a sample in its space group.", "No moments survive from a start with parallel spins.", "The band gap is direct, at Γ."]}, "run_times": {"relaxation_and_ground_state": ["The learned potential PET-MAD, first guess at the structure, which DFT may not use (36 atoms): 15 s on 4 vCPUs (AMD EPYC).", "r²SCAN single point, 2 runs (36 atoms): 19 s (98 k-points) and 35 s (32 k-points, spin-polarised) on 4 vCPUs (AMD EPYC).", "r²SCAN relaxation (36 atoms, 32 k-points, 5 steps): 43 s on 4 vCPUs (Intel Xeon 6975P-C).", "r²SCAN single point with band energies, 2 runs (36 atoms, 32 k-points): 15 s (bands at 3 k-points) and 32 s (bands at 40 k-points) on 4 vCPUs (AMD EPYC).", "Together these used 11 vCPU-minutes."]}}